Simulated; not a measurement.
{"formula": "LaSb2P", "space_group": "Pm", "property": "band gap", "method": {"name": "HSE06, without phonons or spin–orbit coupling, but for the values that name the coupling", "program": "dft", "known_error": "In our tests HSE06 closed several narrow gaps, of up to 0.3 eV, and an optical one of 0.75 eV. A zero can also be false where the real crystal has a lower symmetry."}, "caution": "The crystal's structure or ground state is in some doubt; see the notes after the results.", "values": {"band_gap_eV": 0.0, "band_gap_with_spin_orbit_eV": 0.0}, "structure": {"cell": {"a": 4.311, "b": 4.329, "c": 6.275, "beta": 109.99}, "sites": [["La", "1a", 0, 0, 0], ["Sb", "1a", 0.2962, 0, 0.5638], ["Sb", "1b", 0.8275, 0.5, 0.5101], ["P", "1b", 0.5514, 0.5, 0.0885]], "relaxed_in": "r²SCAN+rVV10", "starting_structure": "a calculated one from the Alexandria database"}, "ground_state": {"method": "r²SCAN+rVV10", "program": "dft", "energy_above_hull_meV_per_atom": 61, "band_gap_eV": 0.0, "band_gap_with_spin_orbit_eV": 0.0, "magnetic_order": "none"}, "notes_on_the_results": {"notes": ["The bands touch, cross or nearly do, so any gap is under 0.05 eV.", "The band edges aren't followed once the gap has closed, so how far the bands overlap or have crossed is unknown.", "When HSE06 is made self-consistent with spin–orbit coupling, any gap is still under 0.05 eV.", "The remaining notes are on the crystal's structure and ground state.", "The ground state's bands, in r²SCAN+rVV10, touch or overlap only slightly, and that functional can close a real gap."]}, "run_times": {"this_property": ["HSE06 single point with band energies, 9 runs (4 atoms, 150 k-points): from 10 s (bands at 15 k-points) to 15 s (bands at 8 k-points) on 16 vCPUs, summing to 2.0 min.", "HSE06+SOC single point with band energies (4 atoms, 150 k-points, bands at 4 k-points): 2.0 min on 16 vCPUs (AMD EPYC).", "Together these used 64 vCPU-minutes."]}}